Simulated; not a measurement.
{"formula": "PtZn2", "space_group": "Cmcm", "property": "plasma frequency and Fermi velocity", "method": {"name": "r²SCAN", "program": "The DFT code and BoltzTraP2 26.3.1", "known_error": "In our tests on 28 metals, its plasma frequencies missed the measured ones by 13% in the median and were mostly too high, most of all in the magnets Fe and FeSn, at 1.7 and 2.6 times the measured."}, "notes": ["BoltzTraP2 interpolated the bands from 2717 irreducible k-points. The sums over the Fermi surface are at 300 K, without spin–orbit coupling. The plasma frequency is Drude's, unscreened. All electrons are taken to have one mean free path λ, which isn't calculated. Correlations that make electrons heavier are left out."], "caution": "The crystal's structure or ground state is in some doubt; see the notes after the results.", "values": {"plasma_frequency_eV": 6.43, "rms_fermi_velocity_1e5_m_per_s": 10.3, "resistivity_times_mean_free_path_1e-16_ohm_m2": 12.5, "lowest_plasma_frequency_eV": 5.67, "highest_plasma_frequency_eV": 7.34, "resistivity_times_mean_free_path_along_best_axis_1e-16_ohm_m2": 9.8, "resistivity_times_mean_free_path_along_worst_axis_1e-16_ohm_m2": 15.4}, "structure": {"cell": {"a": 3.584, "b": 12.131, "c": 3.894}, "sites": [["Pt", "4c", 0, 0.0945, 0.25], ["Zn", "4c", 0, 0.4257, 0.25], ["Zn", "4c", 0, 0.7551, 0.25]], "relaxed_in": "r²SCAN", "starting_structure": "a calculated one from the Alexandria database"}, "ground_state": {"method": "r²SCAN", "program": "dft", "energy_above_hull_meV_per_atom": 0, "magnetic_order": "none"}, "notes_on_the_results": {"notes": ["The plasma frequency is 7.34 eV along a, 6.18 along c and 5.67 along b, with a root mean square of 6.43. On their own k-mesh, these sums have 0.21 states per eV and atom at the Fermi level.", "The resistivity times λ is 9.80 × 10⁻¹⁶ Ω m² along a, 13.8 along c and 15.4 along b, with a harmonic mean of 12.5.", "The remaining notes are on the crystal's structure and ground state.", "Learned potentials relaxed some other structures of this formula and put them higher, and DFT didn't calculate them, so one may still be lower."]}, "run_times": {"this_property": ["r²SCAN single point with band energies, 4 runs (6 atoms, 576 k-points): from 20 s to 25 s (both of those: bands at 320 k-points) on 4 vCPUs (AMD EPYC), summing to 88 s.", "r²SCAN single point with band energies, 4 runs (6 atoms, 576 k-points): from 8 s (bands at 399 k-points) to 12 s (bands at 1,358 k-points) on 16 vCPUs (AMD EPYC), summing to 40 s.", "BoltzTraP2, band interpolation and Boltzmann transport, 4 runs (6 atoms, 4 bands): from 10 s (168 irreducible k-points) to 68 s (2,717 irreducible k-points) on 4 vCPUs, summing to 1.8 min.", "Together these used 24 vCPU-minutes."]}}